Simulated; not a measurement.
{"formula": "PrCo2P2", "space_group": "I4/mmm", "property": "surface energy and work function", "of": {"face": "(0 0 1)", "termination": "half a plane of Pr, with P at 1.52 Å beneath it as cut"}, "method": {"name": "r²SCAN on a slab", "program": "our DFT code", "known_error": "In our r²SCAN tests on four faces of Fe and Ni, work functions were 0.25 to 1.0 eV too low, and Fe's mean surface energy matched measurement; other magnets' are untested."}, "notes": ["The slab was started in the crystal's magnetic order, and no other was tried at the face.", "The surface stress is rough: in our test on one face of a metal, it went from 0.8 to 1.9 N/m with the mesh and the thickness.", "The moments are sizes, for each element's outermost atoms, however deep those lie. Each is within a sphere whose radius is about 0.4 of its atom's shortest bond, so a change in that bond at the face changes the value by that alone.", "The cut leaves half of one plane on each side, and a face that ends in a whole plane can have very different values.", "The cut breaks 27.0 Pr–Co (3.24 Å), 27.0 Pr–P (3.11 Å) and 6.8 Pr–Pr (3.85 Å) bonds per nm², for the two new faces together.", "The slab is bare and stoichiometric. A learned potential (PET-OMat) chose its cut and starting positions, from which r²SCAN relaxed it. A reconstruction may have been missed, and no other thickness was tried.", "The remaining notes are on the crystal's structure and ground state.", "Pr is calculated as trivalent, with its 4f electrons held in the core, so their moment and levels are left out. Its PAW file is pslibrary's, regenerated with an added f projector that was set by agreement with VASP.", "r²SCAN puts the magnetic metals Cr, Fe and Co too low in energy beside many of their compounds, so one that has been made can seem unstable, most of all where that element is among its competing phases.", "r²SCAN can give a metal moments that are too large, or that the real one lacks, and can choose the wrong order."], "caution": "Some of these results are doubtful; see the notes after them.", "values": {"surface_energy_J_per_m2": 1.25, "work_function_eV": 2.01, "tensile_surface_stress_averaged_over_directions_N_per_m": 1.3, "outer_atoms_move_out_from_slab_middle_A": {"Pr": -0.35}, "moment_within_spheres_of_topmost_atoms_μB": {"Co": 0.78}, "their_moment_within_spheres_in_the_crystal_μB": {"Co": 0.84}}, "structure": {"cell": {"a": 3.849, "c": 10.407}, "sites": [["Pr", "2a", 0, 0, 0], ["Co", "4d", 0, 0.5, 0.25], ["P", "4e", 0, 0, 0.3545]], "relaxed_in": "r²SCAN", "starting_structure": "a calculated one from the Materials Project", "slab": {"atoms": 20, "thickness_A": 10.4, "surface_cell": {"a": 3.85, "b": 7.7, "gamma": 90.0}}}, "ground_state": {"method": "r²SCAN", "program": "our DFT code", "energy_above_hull_meV_per_atom": 1, "magnetic_order_without_4f_moments": "ferromagnetic"}, "notes_on_the_results": {"notes": ["Those differ slightly, which adds to the error of any difference between the runs, and can by itself fail a check.", "Another cut of this face gives 1.28 J/m², as the mean of its two sides.", "The remaining notes are on the crystal's structure and ground state.", "Learned potentials relaxed some other structures of this formula and put them higher, and DFT didn't calculate them, so one may still be lower."]}, "run_times": {"this_property": ["The learned potential PET-OMat, first guess at the structure, which DFT may not use (5 atoms): 8 s on 4 vCPUs (AMD EPYC).", "The learned potential PET-OMat, screening and relaxations of candidate slabs, 3 runs (at most 96 atoms): from 26 s (1 face) to 85 s (12 faces) on 16 vCPUs, summing to 2.6 min.", "Our DFT code, r²SCAN relaxation in a fixed cell, 3 runs (spin-polarised, cell with vacuum): from 19 s (10 atoms, 100 k-points, 4 steps) to 57 s (20 atoms, 50 k-points, 6 steps) on 16 vCPUs (AMD EPYC), summing to 2.0 min.", "Our DFT code, r²SCAN single point, 8 runs (spin-polarised): from 17 s (10 atoms, 225 k-points, cell with vacuum) to 70 s (20 atoms, 105 k-points, cell with vacuum) on 16 vCPUs (AMD EPYC), summing to 6.1 min.", "Our DFT code, r²SCAN relaxation in a fixed cell (20 atoms, 50 k-points, spin-polarised, cell with vacuum, 8 steps): 13 min on 16 vCPUs (AMD EPYC).", "Together these used 6.4 vCPU-hours.", "These runs were for 4 cuts of its faces together."]}}